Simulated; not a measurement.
{"material": "amorphous Si₉₃Al₇ oxide", "family": "silicate glasses and oxynitrides", "design": {"base": "Si", "second": "Al", "second_percent": 7, "third": null, "third_percent": 0, "fourth": null, "fourth_percent": 0, "nitrogen": 0}, "nominal_atomic_percent": {"Al": 2.36, "O": 66.27, "Si": 31.37}, "method": "One cell of this glass, which learned potentials quenched from the melt and DFT then relaxed. One cell's values scatter about the glass's. Springs kept the hot anions from pairing. So fast a quench leaves more disorder than a real glass has, and the composition may really crystallise or unmix. VASP then calculated the cells in r²SCAN+rVV10 at one k-point, without spin. A cell counts as relaxed if no force is over 0.15 eV/Å. A learned potential proposes how the ions follow a strain or a field, and directions in which it slides are pinned. That can leave one cell's modulus a fifth too high. The moduli are Voigt's averages, an upper bound. Neighbours are counted within 1.32 times the cation's usual distance to its three nearest anions, and their means are over the cations. The mean bond length averages each kind of bond's median. The formation energy is from the elements' crystals and molecules, whose runs had their own cutoff and k-meshes, with no correction. The electrons' responses are plain r²SCAN's. The spectrum is of independent electrons on a finer mesh, with the empty bands raised by HSE06's shift. Tauc's line is fitted where α is 30,000 to 200,000 per cm, and no gap is given where it ends well below the cells' lowest transitions. The index is at 633 nm, from ε∞ in a finite field, with that spectrum's dispersion.", "check_against_measurements": {"summary": "Against measurements on dense films and bulk glasses of oxides and oxynitrides, this method's mean error, and its root-mean-square error in a change, were: density 1% low and 5% (45 cases); Young's modulus 18% low and 21% (29 cases); index 1% high and 3% (34 cases); dielectric constant κ 3% low and 37% (76 cases); Tauc gap 13% low and 23% (31 cases, and 1 with no value). Over amorphous materials of all sorts, they were 1% high and 2% for 50 bond lengths, and 1% high and 13% for 53 coordination numbers. No formation energy or thermal conductivity was compared.", "properties": {"density": {"bar": "met", "least_change_taken_as_resolved": "12%"}, "Young's modulus": {"bar": "missed, with an error in a change of 21% (23% among films), against a bar of 11% and 64% for predicting no change", "least_change_taken_as_resolved": "26%"}, "refractive index": {"bar": "missed, with an error in a change of 4.1% among films, against a bar of 3.5% and 19% for predicting no change", "least_change_taken_as_resolved": "7%"}, "dielectric constant κ": {"bar": "missed, with an error in a change of 37% (45% among films), against a bar of 15% and 90% for predicting no change", "least_change_taken_as_resolved": "57%"}, "Tauc gap": {"bar": "missed, with an error in a change of 23%, against a bar of 9% and 39% for predicting no change", "least_change_taken_as_resolved": "26%"}, "mean bond length": {"bar": "missed, with an error in a change of 2.7% among films, against a bar of 2% and 22% for predicting no change", "least_change_taken_as_resolved": "4%"}, "mean coordination number": {"bar": "missed, with an error in a change of 13% (15% among films), against a bar of 10% and 69% for predicting no change", "least_change_taken_as_resolved": "17%"}}}, "atoms_in_the_cell": {"Al": 2, "O": 67, "Si": 32}, "density_g_per_cm3": 2.339, "youngs_modulus_gpa": 81.184, "mean_coordination": 4.0, "mean_bond_length_angstrom": 1.628, "formation_energy_ev_per_atom": -2.958, "static_dielectric_constant": 4.191, "refractive_index": 1.491, "tauc_gap_ev": 7.633, "bulk_modulus_gpa": 46.295, "shear_modulus_gpa": 33.61, "electronic_dielectric_constant": 2.199, "hse06_gap_between_levels_at_gamma_ev": 6.922, "failures": [], "structure_from_the_learned_potential": {"cubic_cell_side_angstrom": 11.291, "positions_angstrom": {"Al": [[10.729, 8.678, 4.068], [5.989, 7.244, 0.152]], "O": [[6.642, 5.788, 8.156], [5.433, 3.741, 8.972], [5.322, 4.575, 6.155], [11.198, 4.173, 9.457], [0.234, 10.424, 9.895], [0.285, 10.068, 3.463], [7.5, 11.138, 1.518], [2.964, 4.313, 10.185], [9.646, 7.317, 0.578], [5.79, 3.362, 3.827], [2.91, 6.956, 10.291], [0.314, 0.686, 6.624], [4.471, 10.307, 9.12], [1.827, 5.663, 3.434], [7.392, 2.435, 8.122], [7.696, 3.61, 5.715], [2.714, 0.502, 7.818], [5.146, 8.676, 11.073], [3.158, 2.068, 0.384], [0.995, 3.45, 0.458], [4.893, 1.438, 9.575], [7.491, 10.89, 4.063], [9.735, 10.837, 8.136], [2.808, 3.255, 3.701], [6.735, 10.746, 10.396], [9.388, 8.775, 9.688], [2.583, 1.234, 5.29], [7.674, 1.872, 11.059], [2.769, 7.469, 1.707], [3.96, 5.794, 8.138], [6.049, 6.636, 1.74], [11.172, 7.76, 5.458], [4.256, 9.267, 5.771], [4.424, 11.056, 0.48], [9.672, 3.547, 0.317], [9.486, 10.496, 5.672], [9.343, 11.17, 11.035], [6.826, 5.669, 4.2], [4.347, 5.607, 3.516], [3.363, 0.831, 2.721], [9.599, 6.208, 9.387], [1.851, 10.088, 5.952], [5.237, 5.79, 10.426], [0.106, 6.016, 7.502], [0.045, 8.631, 7.959], [2.417, 8.214, 4.171], [5.581, 7.95, 3.934], [0.858, 8.447, 0.253], [7.638, 4.408, 10.299], [9.747, 0.472, 2.824], [0.884, 1.386, 3.298], [5.442, 1.934, 1.646], [0.201, 7.56, 2.685], [7.199, 3.846, 1.474], [7.036, 9.142, 5.828], [0.349, 0.088, 1.084], [5.411, 7.174, 6.431], [9.001, 8.691, 3.959], [5.181, 1.258, 7.282], [7.745, 1.96, 3.054], [9.383, 4.194, 7.608], [2.148, 7.64, 6.714], [0.838, 6.126, 0.591], [7.443, 7.166, 10.54], [11.057, 1.693, 10.299], [9.288, 1.71, 6.568], [3.23, 4.495, 1.45]], "Si": [[0.026, 0.144, 2.685], [4.098, 1.11, 1.293], [1.872, 7.225, 3.059], [5.197, 10.197, 10.61], [6.388, 4.945, 9.501], [8.245, 9.743, 4.904], [0.512, 7.489, 6.9], [11.153, 7.376, 1.034], [2.585, 3.562, 0.294], [10.509, 9.634, 8.906], [5.817, 2.244, 8.46], [6.433, 4.298, 4.988], [10.389, 5.156, 8.452], [5.725, 6.472, 3.277], [6.496, 2.784, 2.499], [11.035, 3.237, 10.765], [3.092, 4.699, 3.056], [8.993, 7.361, 10.333], [8.453, 3.006, 7.011], [1.873, 0.33, 6.426], [10.036, 0.298, 6.741], [3.695, 5.658, 9.715], [2.015, 7.27, 0.275], [4.22, 0.452, 8.404], [8.072, 3.385, 0.186], [7.809, 0.257, 11.283], [8.157, 0.43, 2.869], [5.623, 8.434, 5.474], [10.925, 0.211, 10.936], [2.413, 1.676, 3.745], [5.301, 5.809, 7.201], [2.708, 8.77, 5.677]]}}, "structure_relaxed_by_dft": {"cubic_cell_side_angstrom": 11.286, "positions_angstrom": {"Al": [[10.713, 8.664, 4.056], [5.978, 7.225, 0.15]], "O": [[6.629, 5.805, 8.145], [5.437, 3.75, 8.948], [5.311, 4.575, 6.148], [11.21, 4.17, 9.453], [0.24, 10.41, 9.883], [0.28, 10.05, 3.446], [7.505, 11.134, 1.525], [2.966, 4.302, 10.182], [9.622, 7.302, 0.587], [5.792, 3.362, 3.825], [2.893, 6.948, 10.282], [0.314, 0.687, 6.634], [4.479, 10.3, 9.114], [1.826, 5.663, 3.437], [7.396, 2.429, 8.123], [7.688, 3.617, 5.721], [2.715, 0.503, 7.826], [5.142, 8.659, 11.067], [3.161, 2.065, 0.397], [0.996, 3.445, 0.469], [4.893, 1.447, 9.575], [7.493, 10.908, 4.078], [9.722, 10.834, 8.139], [2.815, 3.253, 3.698], [6.738, 10.73, 10.397], [9.379, 8.766, 9.695], [2.585, 1.235, 5.298], [7.668, 1.869, 11.046], [2.759, 7.468, 1.702], [3.949, 5.793, 8.132], [6.05, 6.623, 1.736], [11.166, 7.756, 5.447], [4.251, 9.28, 5.769], [4.429, 11.047, 0.479], [9.67, 3.539, 0.309], [9.49, 10.486, 5.674], [9.348, 11.163, 11.031], [6.828, 5.673, 4.202], [4.348, 5.614, 3.523], [3.375, 0.825, 2.732], [9.604, 6.197, 9.395], [1.842, 10.088, 5.951], [5.226, 5.786, 10.422], [0.105, 6.01, 7.495], [0.027, 8.623, 7.947], [2.421, 8.209, 4.173], [5.588, 7.963, 3.925], [0.832, 8.438, 0.247], [7.634, 4.398, 10.277], [9.752, 0.478, 2.825], [0.893, 1.38, 3.301], [5.447, 1.933, 1.644], [0.193, 7.551, 2.686], [7.195, 3.853, 1.463], [7.032, 9.141, 5.832], [0.359, 0.093, 1.079], [5.389, 7.173, 6.407], [8.984, 8.694, 3.949], [5.189, 1.249, 7.276], [7.756, 1.975, 3.041], [9.379, 4.19, 7.617], [2.147, 7.639, 6.715], [0.828, 6.111, 0.594], [7.426, 7.134, 10.52], [11.061, 1.691, 10.283], [9.283, 1.71, 6.556], [3.235, 4.504, 1.451]], "Si": [[0.035, 0.142, 2.68], [4.104, 1.104, 1.299], [1.866, 7.226, 3.06], [5.199, 10.183, 10.606], [6.387, 4.958, 9.49], [8.24, 9.745, 4.908], [0.508, 7.483, 6.892], [11.131, 7.358, 1.039], [2.588, 3.559, 0.302], [10.495, 9.623, 8.903], [5.818, 2.248, 8.452], [6.43, 4.302, 4.986], [10.392, 5.15, 8.453], [5.726, 6.479, 3.276], [6.497, 2.791, 2.492], [11.039, 3.234, 10.76], [3.094, 4.703, 3.06], [8.979, 7.347, 10.329], [8.452, 3.005, 7.01], [1.873, 0.334, 6.434], [10.031, 0.299, 6.743], [3.685, 5.653, 9.709], [2.0, 7.268, 0.273], [4.225, 0.453, 8.404], [8.068, 3.384, 0.176], [7.812, 0.256, 11.279], [8.161, 0.441, 2.875], [5.616, 8.444, 5.467], [10.93, 0.209, 10.924], [2.423, 1.673, 3.75], [5.285, 5.815, 7.188], [2.705, 8.773, 5.677]]}}, "run_times": ["melt and quench on the learned potential PET-MAD-S 1.6 (with VASP's single points, to correct its pressure), 6 runs (98 to 101 atoms): 4,573 to 7,019 s each on 4 vCPUs (AMD EPYC).", "r²SCAN+rVV10 relaxation in VASP, 6 runs (98 to 101 atoms): 194 to 429 s each on 16 vCPUs (AMD EPYC, Intel Xeon).", "r²SCAN response to a field in VASP, 4 runs (98 to 101 atoms): 795 to 1,609 s each on 16 vCPUs (AMD EPYC).", "r²SCAN+rVV10 force constants in VASP, 4 runs (98 to 101 atoms): 431 to 676 s each on 16 vCPUs (AMD EPYC, Intel Xeon).", "r²SCAN+rVV10 elastic constants in VASP, 6 runs (98 to 101 atoms): 704 to 1,877 s each on 16 vCPUs (AMD EPYC).", "HSE06 levels in VASP, 4 runs (98 to 101 atoms): 101 to 194 s each on 16 vCPUs (AMD EPYC, Intel Xeon).", "r²SCAN optical spectrum in VASP, 4 runs (98 to 101 atoms): 331 to 702 s each on 16 vCPUs (AMD EPYC, Intel Xeon).", "r²SCAN response to a field in VASP (again, by damped steps, as the Born charges had missed their sum rule), 3 runs (98 to 100 atoms): 1,915 to 2,421 s each on 16 vCPUs (AMD EPYC)."]}